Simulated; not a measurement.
{"formula": "EuNi5", "space_group": "P6/mmm", "property": "plasma frequency and Fermi velocity", "method": {"name": "r²SCAN", "program": "The DFT code and BoltzTraP2 26.3.1", "known_error": "In our tests on 28 metals, its plasma frequencies missed the measured ones by 13% in the median and were mostly too high, most of all in the magnets Fe and FeSn, at 1.7 and 2.6 times the measured."}, "notes": ["BoltzTraP2 interpolated the bands from 1190 irreducible k-points. The sums over the Fermi surface are at 300 K, without spin–orbit coupling. The plasma frequency is Drude's, unscreened. All electrons are taken to have one mean free path λ, which isn't calculated. Correlations that make electrons heavier are left out.", "These are the figures of the magnetic order that is given, and can change much with that order.", "The remaining notes are on the crystal's structure and ground state.", "r²SCAN puts Eu's filled 4f levels too high, which narrows the gap of a compound of divalent Eu or closes it, and its volume can be 5% too small. It also binds trivalent Eu too weakly, by about 0.6 eV for each Eu atom beyond its usual error, in our test against measurement.", "r²SCAN can give a metal moments that are too large, or that the real one lacks, and can choose the wrong order."], "structure": {"cell": {"a": 4.928, "c": 3.899}, "sites": [["Eu", "1a", 0, 0, 0], ["Ni", "2c", "1/3", "2/3", 0], ["Ni", "3g", 0.5, 0, 0.5]], "relaxed_in": "r²SCAN", "starting_structure": "a measured one from the Crystallography Open Database"}, "values": {"plasma_frequency_eV": 4.03, "rms_fermi_velocity_1e5_m_per_s": 2.29, "resistivity_times_mean_free_path_1e-16_ohm_m2": 10.1, "lowest_plasma_frequency_eV": 3.82, "highest_plasma_frequency_eV": 4.41, "resistivity_times_mean_free_path_along_best_axis_1e-16_ohm_m2": 8.69, "resistivity_times_mean_free_path_along_worst_axis_1e-16_ohm_m2": 11.0, "spin_polarisation_of_current_percent": -27}, "ground_state": {"method": "r²SCAN", "program": "dft", "energy_above_hull_meV_per_atom": 0, "magnetic_order": "ferrimagnetic"}, "notes_on_the_results": {"notes": ["The plasma frequency is 3.82 eV in the ab plane and 4.41 along c, with a root mean square of 4.03.", "The resistivity times λ is 11.0 × 10⁻¹⁶ Ω m² in the ab plane and 8.69 along c, with a harmonic mean of 10.1.", "The mean plasma frequency is 2.44 eV for the majority spin and 3.21 eV for the minority spin, which add in squares. In these sums the two spins have 1.49 and 0.13 states per eV and atom, with root-mean-square velocities of 1.44 and 6.51 × 10⁵ m/s. With one relaxation time, the current's spin polarisation is 27%, in favour of the minority spin."]}, "run_times": {"this_property": ["r²SCAN single point with band energies (6 atoms, 1,300 k-points, bands at 98 k-points, spin-polarised): 25 s on 4 vCPUs (AMD EPYC).", "r²SCAN single point with band energies, 8 runs (6 atoms, 1,300 k-points, spin-polarised): from 10 s (bands at 189 k-points) to 19 s (bands at 520 k-points) on 16 vCPUs (AMD EPYC), summing to 2.0 min.", "BoltzTraP2, band interpolation and Boltzmann transport, 4 runs (6 atoms, 15 bands): from 18 s (189 irreducible k-points) to 31 s (520 irreducible k-points) on 4 vCPUs (AMD EPYC), summing to 97 s.", "Together these used 40 vCPU-minutes."]}}